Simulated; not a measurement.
{"formula": "KZnUN3", "space_group": "P2_1/m", "property": "orbital make-up of the electronic states", "method": {"name": "r²SCAN, with Löwdin's projections of the states", "program": "our DFT code", "known_error": "In our tests on 61 crystals, our DFT code and VASP agreed within 0.05 eV on a centre and 1 point on a share nine times in ten, but another choice of orbitals often changes a share by 10 to 60% of itself, and typically moves a centre by 0.1 eV, or by 0.3 for an early metal's d and 0.7 for a metal's p."}, "notes": ["Our DFT code projects the states on free atoms' orbitals, made orthogonal by Löwdin's method, and our own script averages over energy, so counts and shares are approximate.", "A shell's centre is the mean energy of the middle 80% of its filled states, over all its element's atoms, and its marks are the means around their 10% and 90% points. Its count includes its share of the bonds, so a formally empty shell has one too.", "What a shell has below the lowest energy that is counted, as in the 2s bands of N, O and F, is left out, so its count can be short.", "In our tests against measurement (in arXiv:1505.05245 and arXiv:2007.11150), r²SCAN put the d states of Zn and Cd 1.6 to 3.2 eV too high.", "Energies are from the valence-band top, and states are counted down to −12 eV, or −17 for K 3p and Zn 3d. A shell may have gaps between its marks, so its centre is a mean and needn't be a level. Weight in a distant band can pull a mark far out, and the centre too.", "In reality the 5f states of U are much changed by spin–orbit coupling and by correlation, which are left out, so their figures are only a rough guide.", "The shares of the highest filled and the lowest empty state are means over any states that are degenerate with them. Those within 0.3 eV can differ, since a flatter band nearby can outweigh that state.", "The rest of the states lies in shells that aren't named, such as most elements' outer s, or in no orbital, as between the atoms. Most metals' empty p shells aren't projected on, so their neighbours' counts and shares take in part of that weight.", "The d shell of U is wide enough to take in part of the neighbours' states, so its weight in the filled states can be too high.", "The remaining notes are on the crystal's structure and ground state.", "In our tests against measurement, r²SCAN bound U₂N₃ too strongly, by 0.12 to 0.15 eV per atom, though it had UN's formation energy right.", "The gap in r²SCAN is typically 20 to 30% too narrow, by our tests.", "With spin–orbit coupling a gap in r²SCAN is usually too narrow, so it needn't be nearer the real one than the gap without."], "structure": {"cell": {"a": 6.924, "b": 3.54, "c": 8.901, "beta": 109.55}, "sites": [["K", "2e", 0.1603, 0.25, 0.2073], ["Zn", "2e", 0.8556, 0.25, 0.4425], ["U", "2e", 0.3629, 0.25, 0.8275], ["N", "2e", 0.0574, 0.25, 0.6605], ["N", "2e", 0.5755, 0.25, 0.2906], ["N", "2e", 0.665, 0.25, 0.021]], "relaxed_in": "r²SCAN", "starting_structure": "a calculated one from the Alexandria database"}, "values": {"filled_shells": {"K 3p": {"electrons_per_atom": 6.0, "centre_eV": -13.73, "lower_mark_eV": -14.1, "upper_mark_eV": -13.3}, "Zn 3d": {"electrons_per_atom": 9.9, "centre_eV": -6.36, "lower_mark_eV": -6.8, "upper_mark_eV": -5.2}, "U 6d": {"electrons_per_atom": 2.0, "centre_eV": -3.17, "lower_mark_eV": -5.7, "upper_mark_eV": -1.3}, "U 5f": {"electrons_per_atom": 2.6, "centre_eV": -1.59, "lower_mark_eV": -3.5, "upper_mark_eV": -0.7}, "N 2p": {"electrons_per_atom": 4.0, "centre_eV": -2.19, "lower_mark_eV": -4.6, "upper_mark_eV": -0.7}}, "shares_within_0.3_eV_of_the_valence_band_top_percent": {"N 2p": 73, "U 5f": 11, "Zn 3d": 7, "U 6d": 1, "the rest": 7}, "shares_within_0.3_eV_of_the_conduction_band_bottom_percent": {"U 5f": 94, "N 2p": 2, "U 6d": 1, "the rest": 3}, "shares_of_the_highest_filled_state_percent": {"N 2p": 76, "U 5f": 10, "Zn 3d": 7, "the rest": 6}, "shares_of_the_lowest_empty_state_percent": {"U 5f": 93, "N 2p": 1, "the rest": 5}}, "ground_state": {"method": "r²SCAN", "program": "our DFT code", "energy_above_hull_meV_per_atom": 48, "magnetic_order": "none"}, "notes_on_the_results": {"notes": ["The highest energy at which K 3p holds most of the states is −13.29 eV, with no empty range between that and the next filled states."]}, "run_times": {"this_property": ["Our DFT code, r²SCAN single point with density of states (12 atoms, 84 k-points, 1,008-point k-mesh for the density of states): 14 s on 16 vCPUs (AMD EPYC)."]}}